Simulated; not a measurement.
{"formula": "Ba2MgAs2", "space_group": "Cmc2_1", "property": "lattice thermal conductivity", "of": {"temperature_K": 600}, "method": {"name": "the phonons' Boltzmann equation with three-phonon, four-phonon and isotope scattering, and wave-like tunnelling between branches, on forces from r²SCAN+rVV10", "program": "The DFT code, phono3py 4.13 and FourPhonon 1.3, with our own scripts for the force constants", "known_error": "In our test of r²SCAN near 300 K on 44 crystals that are bonded in three dimensions, it lay typically 13% above single crystals' measured values and 50% above polycrystals', and one in ten was off by a factor of 2."}, "notes": ["The crystal is taken as perfectly ordered, and any mixing of its elements on one kind of site, as in a solid solution, would usually lower the conductivity, and greatly if their masses differ widely.", "The conductivity is a mean over directions, for the perfect lattice as it is at 0 K, whether or not that survives to this temperature.", "The force constants were fitted to the forces in 142 randomly displaced supercells, with Born charges found by perturbation theory with r²SCAN.", "The strongest bonds set the cubic forces' share, which says little of a loosely held atom.", "The carriers' medians are weighted by the heat that each mode carries, and that of the free path needn't be the product of the other two. These medians follow whichever modes still carry the heat, so more scattering can raise them.", "Branches are counted from the lowest at each wavevector.", "The phonons' mesh has 810 wavevectors, and a listed mode's share of the heat is that of all its equivalent wavevectors together. The modes nearest Γ also stand for the longer waves that the mesh misses, so their shares, and those of the lowest frequencies, depend on the mesh.", "Tunnelling between branches is in the conductivity, and is left out of the shares of the heat and of the medians.", "An element's sites are numbered in the order in which the structure lists them.", "Wavevectors q are in the reciprocal axes of the conventional cell. After ≡ comes the shortest equivalent one.", "The remaining notes are on the crystal's structure and ground state.", "The gap in r²SCAN+rVV10 is typically 20 to 30% too narrow, by our tests."], "structure": {"cell": {"a": 4.58, "b": 17.3, "c": 8.138}, "sites": [["Ba", "4a", 0, 0.0422, 0], ["Ba", "4a", 0, 0.2037, 0.3275], ["Mg", "4a", 0, 0.4072, 0.1411], ["As", "4a", 0, 0.168, 0.7135], ["As", "4a", 0, 0.4437, 0.8031]], "relaxed_in": "r²SCAN+rVV10", "starting_structure": "a calculated one from the Open Quantum Materials Database"}, "values": {"conductivity_W_per_m_K": 1.1, "conductivity_by_axis_W_per_m_K": {"a": 1.4, "b": 0.75, "c": 1.0}, "isotopically_pure_conductivity_W_per_m_K": 1.1, "conductivity_in_100_nm_grains_W_per_m_K": 0.82, "conductivity_by_axis_within_one_100_nm_grain_W_per_m_K": {"a": 1.1, "b": 0.56, "c": 0.8}, "frequency_below_which_heat_is_carried_in_100_nm_grains_cm-1": {"50%": 39, "90%": 96}, "percent_of_heat_by_the_lowest_three_branches_in_100_nm_grains": 72, "lattice_thermal_diffusivity_mm2_per_s": 0.83, "isochoric_heat_capacity_MJ_per_m3_K": 1.27, "heat_carriers": {"median_free_path_nm": 19, "median_speed_km_per_s": 2.0, "median_lifetime_ps": 8.6, "percent_of_heat_capacity_that_carries_half_the_heat": 0.77}, "frequency_below_which_heat_is_carried_cm-1": {"50%": 34, "90%": 85}, "percent_of_heat_by_frequency_cm-1": {"0 to 20": 25, "20 to 40": 37, "40 to 60": 18, "60 to 80": 8, "80 to 100": 5, "100 to 120": 2, "120 to 140": 3, "over 140": 3}, "percent_of_heat_by_branch": {"1": 27, "2": 24, "3": 28, "4": 2, "5": 2, "6": 2, "7 to 30": 15}, "modes_that_carry_the_most_heat": [{"branch": 3, "at": "q = (1/15, 0, 0)", "equivalent_wavevectors": 2, "frequency_cm-1": 20, "speed_km_per_s": 4.0, "lifetime_ps": 53, "percent_of_heat": 4.7}, {"branch": 3, "at": "q = (0, 0, 1/9)", "equivalent_wavevectors": 2, "frequency_cm-1": 16, "speed_km_per_s": 3.4, "lifetime_ps": 55, "percent_of_heat": 3.2}, {"branch": 1, "at": "q = (1/15, 0, 1/9)", "equivalent_wavevectors": 4, "frequency_cm-1": 14, "speed_km_per_s": 2.0, "lifetime_ps": 67, "percent_of_heat": 2.6}, {"branch": 2, "at": "q = (1/15, 1/3, 1/9)", "equivalent_wavevectors": 8, "frequency_cm-1": 21, "speed_km_per_s": 2.2, "lifetime_ps": 26, "percent_of_heat": 2.5}, {"branch": 3, "at": "q = (0, 1/3, 0)", "equivalent_wavevectors": 2, "frequency_cm-1": 23, "speed_km_per_s": 3.5, "lifetime_ps": 25, "percent_of_heat": 2.4}, {"branch": 3, "at": "q = (1/15, 0, 1/9)", "equivalent_wavevectors": 4, "frequency_cm-1": 27, "speed_km_per_s": 3.9, "lifetime_ps": 16, "percent_of_heat": 2.4}, {"branch": 3, "at": "q = (0, 1/3, 1/9)", "equivalent_wavevectors": 4, "frequency_cm-1": 29, "speed_km_per_s": 3.5, "lifetime_ps": 16, "percent_of_heat": 2.4}, {"branch": 3, "at": "q = (1/15, 1/3, 1/9)", "equivalent_wavevectors": 8, "frequency_cm-1": 36, "speed_km_per_s": 3.6, "lifetime_ps": 7.7, "percent_of_heat": 2.0}], "heat_capacity_weighted_anharmonic_linewidth_percent_of_frequency": 4.0, "cubic_forces_at_classical_thermal_displacements_percent_of_harmonic": 25, "four_phonon_percent_of_heat_carrying_phonons_scattering": 9, "tunnelling_percent_of_conductivity": 11}, "ground_state": {"method": "r²SCAN+rVV10", "program": "dft", "energy_above_hull_meV_per_atom": 0, "magnetic_order": "none"}, "notes_on_the_results": {"notes": ["The conductivity would be 9% higher without four-phonon scattering, and 1% lower in the relaxation-time approximation.", "Our own correction for the longest sound waves, which phono3py's mesh samples poorly, gives 12% of the conductivity.", "The grains' walls are taken to scatter every phonon. The conductivity in grains includes 0.11 W/(m K) of tunnelling, which was calculated again with the walls' scattering added to the modes' widths. The values by axis within one grain include tunnelling.", "Tunnelling isn't calculated again for the mean values without four-phonon scattering and with one isotope of each element, but is held at 0.11 W/(m K).", "By the fitted force constants, the lowest optical mode at Γ is 60 cm⁻¹, moving the atoms mostly along a, with 91% of its kinetic energy on Ba (89% on Ba2); and the lowest mode of the waves that double the cell, at the zone-boundary point q = (1, 0, 0) ≡ (0, 1, 0), is 34 cm⁻¹, moving the atoms mostly along c, with 60% of its kinetic energy on Ba (46% on Ba1 and 14% on Ba2) and 34% on As (25% on As2). Under 40 cm⁻¹ the fit can be off by tens of cm⁻¹, and can hide a weak instability. A mode can be low because its atoms are heavy, so these shares needn't show which atom is held most loosely.", "A separate calculation of its harmonic spectrum, by frozen waves, found no imaginary mode at its own wavevectors."]}, "run_times": {"this_property": ["Drawing of randomly displaced supercells: 1 s on 4 vCPUs (AMD EPYC).", "r²SCAN+rVV10 single point, 146 runs: from 6 s (30 atoms, 8 k-points) to 23 s (50 atoms, 9 k-points) on 16 vCPUs (AMD EPYC), summing to 28 min.", "r²SCAN DFPT permittivity and Born charges with their ground state (10 atoms, 80 k-points, further k-points of its own for the field's response): 56 s on 16 vCPUs (AMD EPYC).", "phono3py and FourPhonon, phonon Boltzmann transport with three-phonon scattering and randomly sampled four-phonon processes, after a fit of force constants to given forces (10 atoms, 810 three-phonon q-points): 2.6 min on 16 vCPUs (Intel Xeon).", "Together these used 8.3 vCPU-hours."]}}